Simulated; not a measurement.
{"film": "amorphous In–Ga–Zn oxide (In:Ga:Zn = 3:2:1)", "defect": "one added H", "method": "Plane-wave PAW DFT in VASP 6.6.1, with the potentials In_d, Ga_d_GW, Zn, O and H, at 450 eV, in a periodic amorphous cell of about 72 metal atoms, made self-consistent at the one k-point (¼, ¼, ¼). Each run begins with a rough one in PBEsol, which in a charged cell gives a BRMIX warning, as it starts from neutral atoms. Every run is a single point at a structure that r²SCAN relaxed in our DFT code, in a cell that a learned potential had quenched. A defect's structure is a minimum from a search about one site. It needn't be the lowest there, nor its charge the stable one. The cell has one defect for about 100 O, and a uniform background cancels any charge. Its O are matched to the perfect film's by the least movement, which also names any vacant site, and a distance from the defect is from the nearest of that site and its H. r²SCAN and LAK are meta-GGAs, and HSE06 is a screened hybrid. A quadrupole coupling, as NMR sees it, is C_Q = eQV_zz/h, where V_zz is the largest principal value in size of the electric field gradient at the nucleus, with the atoms at rest and no spin. η is that tensor's asymmetry, from 0 to 1, and near 1 the sign of C_Q means little. Q is 2.85783 for ²H, −25.58 for ¹⁷O, 772 for ¹¹⁵In, 107 for ⁷¹Ga and 122 for ⁶⁷Zn, in mb (Pyykkö, Mol. Phys. 116, 1328, 2018), the last good to 8%. The cores are frozen, so their polarisation is left out. The atoms described are any H, any hydroxyl's O, the nearest metal to any H on metal and, where electrons are trapped, the nearby metal or pair of metals whose spheres gain most s electrons in r²SCAN. Beside an H, those must also match the metals that hold the electrons in our DFT code. If that leaves no O or no metal, the most changed one is added, which is that within 4 Å whose 1s level the defect moves most, up or down. In, Ga and Zn count as bonded to O within 2.65, 2.35 and 2.5 Å, and to H within 2.45, 2.2 and 2.25, and H to O within 1.3.", "film's_making": "The film is modelled by 8 cubic, periodic and stoichiometric cells of 174 atoms, with no surface and no hydrogen of their own. A learned potential cooled each from a melt, at 10 K/ps from 1,900 to 700 K, at no pressure. r²SCAN relaxed the cells to zero pressure, though a cube keeps a shear stress of about 1 GPa, and aged them: it put a vacancy (neutral, and +2) or a proton at each O, or a hydride beside each metal atom, relaxed, undid that and relaxed again, and kept any form that was over 0.04 eV lower with no O–O or metal–metal bond. A wider search can still find lower ones. A sputtered or ALD film isn't made so, and its structure may differ.", "known_errors": "Against PySCF's r²SCAN with all electrons in 11 small molecules, the gradients at In, Ga and Zn were on average 10 to 12% too small with the usual potentials, and 2 to 4% with semicore ones, which free the next s and p shells. With either they were about 4% too small at O, and 3% too large at H. In four cells of amorphous InGaZnO₄, semicore potentials raised In's by 10%, Ga's by 9% and Zn's by 4%. No value here is corrected for that. In five defects' cells with the usual potentials, a cutoff of 600 eV or four k-points moved an element's in r²SCAN by under 1% on average. No larger cell was tried, and no second code has repeated a film.", "lab_check": "Against seven measured couplings of Zn, Ga and O in crystalline oxides and hydroxides, r²SCAN's median miss was 20%, which misses our bar of 15%, LAK's 20% and HSE06's 18%. r²SCAN's were 20 to 26% too small at three Ga, 43% at the one Zn, and up to 17% too large at three O. With semicore potentials, which we tried afterwards, its median miss was 18%. We found none at In or H, or in a film.", "series": "Quadrupole couplings: added H atoms in amorphous In–Ga–Zn oxide (In:Ga:Zn = 3:2:1)", "cell": {"name": "cell 6, site 85", "atoms_with_no_defect": "In36 Ga24 Zn12 O102", "side_Å": 13.09, "film's_density_g/cm³": 6.15}, "charge": "−1", "hydrogen_is": "H on metal", "atoms_within_4_Å_of_the_defect_or_described_below,_by_their_numbers_in_this_cell,_xyz_in_Å": "H 174: 0.00 0.00 0.00; Zn 63: 0.93 -1.43 0.09; In 3: -0.87 1.06 -1.24; In 17: 0.51 1.50 2.06; O 138: -1.16 0.25 2.39; O 116: 0.27 2.73 -0.45; O 170: -2.02 -1.96 -0.06; O 77: 2.77 -0.71 -0.12; O 114: 1.65 -0.23 2.34; O 85: -0.11 0.15 -2.94; O 80: 0.55 -2.62 -1.47; O 119: -2.93 0.58 -1.01; O 149: 0.85 -2.76 1.55; In 0: -2.34 -1.36 1.90; Ga 40: 3.32 0.14 -1.62; O 110: 2.20 2.63 1.41; O 123: -1.17 2.78 2.17; Ga 57: 2.05 3.13 -0.35; Ga 53: -3.38 -1.23 -1.12; In 18: 0.99 -1.60 -3.31; Ga 36: 3.36 -0.54 1.71; O 102: 2.80 2.00 -1.66; O 131: -1.40 2.63 -2.55; Zn 61: 1.00 -1.64 3.47", "about_this_form": ["This form came from a search for H on metal, which usually isn't the lowest at this charge: in r²SCAN a hydroxyl beside a metal–metal bond is often lower."], "nuclei": [{"nucleus": "²H of atom 174", "is": "an H on metal", "neighbours_(and_how_many_O_each_metal_has)": "Zn at 1.71 Å (3 O), In at 1.86 Å (4 O); nearest O at 2.67 and 2.78 Å", "C_Q_MHz": {"r²SCAN": 0.067, "LAK": 0.069, "HSE06": 0.07}, "η": {"r²SCAN": 0.29, "LAK": 0.29, "HSE06": 0.29}}, {"nucleus": "¹⁷O of atom 138", "is": "the most changed O within 4 Å", "neighbours_(and_how_many_O_each_metal_has)": "Ga at 1.92 Å (5 O), In at 2.06 Å (5 O), In at 2.12 Å (5 O)", "from_the_defect_Å": 2.67, "in_the_perfect_film": "Zn at 2.04 Å (4 O), In at 2.18 Å (5 O), In at 2.21 Å (5 O), In at 2.23 Å (5 O)", "moved_from_there_Å": 1.81, "in_the_perfect_film_in_r²SCAN": {"C_Q_MHz": -2.14, "η": 0.38}, "C_Q_MHz": {"r²SCAN": 4.28, "LAK": 3.88, "HSE06": 4.56}, "η": {"r²SCAN": 0.57, "LAK": 0.61, "HSE06": 0.56}}, {"nucleus": "⁶⁷Zn of atom 63", "is": "the nearest metal to an H on metal", "neighbours": "O at 1.97, 1.99 and 2.00 Å; H at 1.71 Å; nearest metal Ga at 3.06 Å", "from_the_defect_Å": 1.71, "in_the_perfect_film": "O at 1.94, 1.95, 2.01 and 2.04 Å; nearest metal Ga at 3.16 Å", "moved_from_there_Å": 0.15, "in_the_perfect_film_in_r²SCAN": {"C_Q_MHz": -9.4, "η": 0.29}, "C_Q_MHz": {"r²SCAN": -9.7, "LAK": -9.8, "HSE06": -9.8}, "η": {"r²SCAN": 0.92, "LAK": 0.9, "HSE06": 0.88}}], "other_atoms_within_4_Å": {"columns": "the atom (and its neighbours), its distance from the defect in Å, C_Q in MHz in the perfect film in r²SCAN, the same here in r²SCAN, LAK and HSE06, and η here in r²SCAN", "rows": ["In 3 (4 O and 1 H, was 5 O) 1.86 -94 -149 -150 -155 0.11", "In 17 (5 O) 2.60 -187 278 278 293 0.44", "O 116 (InGaZn) 2.78 4.60 4.42 4.14 4.56 0.88", "O 170 (In2Ga) 2.82 4.82 4.78 4.46 5.00 0.51", "O 77 (Ga2Zn) 2.86 5.02 4.96 4.60 5.16 0.60", "O 114 (InGaZn) 2.87 6.15 4.99 4.73 5.16 0.03", "O 85 (In3) 2.95 5.03 4.32 3.95 4.60 0.08", "O 80 (In3Zn) 3.05 1.42 -1.05 -1.03 -1.09 0.84", "O 119 (In2Ga) 3.15 5.33 5.83 5.39 6.10 0.07", "O 149 (Ga2Zn2) 3.28 3.90 3.72 3.62 3.83 0.44", "In 0 (5 O) 3.30 -145 -193 -191 -203 0.54", "Ga 40 (4 O) 3.70 20.8 21.7 21.8 22.7 0.38", "O 110 (In2Ga) 3.71 5.86 5.83 5.40 6.08 0.14", "O 123 (InGa2) 3.71 5.07 4.58 4.20 4.82 0.31", "Ga 57 (4 O) 3.76 13.4 13.3 13.2 13.8 0.45", "Ga 53 (5 O, was 4 O) 3.76 15.8 -17.6 -17.8 -18.3 0.97", "In 18 (5 O) 3.81 147 201 197 210 0.54", "Ga 36 (5 O) 3.81 -13.2 -12.4 -12.5 -12.8 0.94", "O 102 (Ga3) 3.82 5.62 5.74 5.39 5.94 0.27", "O 131 (In3Zn) 3.92 2.66 3.01 2.76 3.20 0.33", "Zn 61 (4 O, was 5 O) 3.97 30.7 47.0 47.9 47.0 0.55"]}, "run_times": ["r²SCAN ground state, with core levels and field gradients, in VASP, 2 runs (174 to 175 atoms): 574 to 776 s each on 16 vCPUs (AMD EPYC, Intel Xeon).", "LAK ground state, with core levels and field gradients, in VASP (175 atoms): 1,239 s on 16 vCPUs (AMD EPYC).", "HSE06 ground state, with core levels and field gradients, in VASP (175 atoms): 4,123 s on 16 vCPUs (AMD EPYC)."]}